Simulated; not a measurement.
{"formula": "ZnCr2(PO4)2", "space_group": "C2/c", "property": "orbital make-up of the electronic states", "method": {"name": "r²SCAN+U (U = 1 eV on Cr), with Löwdin's projections of the states", "program": "our DFT code", "known_error": "In our tests on eleven compounds of Cr to Ni, VASP's U, which acts on other orbitals than our DFT code's, gave the d states 1 to 9 points more of the valence edge, in one made the lowest empty state another band's, and moved the d states' centre up by up to 0.4 eV and the anion's p down by up to 0.6 in the five where those were compared, while another choice of orbitals often changes a share by 10 to 60% of itself."}, "notes": ["Our DFT code projects the states on free atoms' orbitals, made orthogonal by Löwdin's method, and our own script averages over energy, so counts and shares are approximate.", "A shell's centre is the mean energy of the middle 80% of its filled states, over all its element's atoms, and its marks are the means around their 10% and 90% points. Its count includes its share of the bonds, so a formally empty shell has one too.", "What a shell has below the lowest energy that is counted, as in the 2s bands of N, O and F, is left out, so its count can be short.", "In our tests against measurement (in arXiv:1505.05245 and arXiv:2007.11150), r²SCAN put the d states of Zn and Cd 1.6 to 3.2 eV too high.", "Energies are from the valence-band top, and states are counted down to −12 eV, or −17 for Zn 3d. A shell may have gaps between its marks, so its centre is a mean and needn't be a level. Weight in a distant band can pull a mark far out, and the centre too.", "The U lowers the filled states of the shell that it acts on and raises the empty ones, so these figures depend on its size.", "The shares of the highest filled and the lowest empty state are means over any states that are degenerate with them. Those within 0.3 eV can differ, since a flatter band nearby can outweigh that state.", "The rest of the states lies in shells that aren't named, such as most elements' outer s, or in no orbital, as between the atoms. At the lowest empty state it is so large that the named shells are a poor description. Most metals' empty p shells aren't projected on, so their neighbours' counts and shares take in part of that weight.", "The remaining notes are on the crystal's structure and ground state.", "In our tests on oxides, the gap in r²SCAN with a U missed measured ones by 0.5 eV on average, and was about as often too wide as too narrow.", "r²SCAN+U can choose the wrong magnetic order, or give one to a crystal that really has none."], "caution": "The crystal's structure or ground state is in some doubt; see the notes after the results.", "structure": {"cell": {"a": 18.363, "b": 5.079, "c": 15.96, "beta": 121.75}, "sites": [["Zn", "8f", 0.1159, 0.1771, 0.132], ["Cr", "4c", 0.25, 0.25, 0], ["Cr", "4e", 0, 0.2427, 0.25], ["Cr", "8f", 0.1073, 0.254, 0.4737], ["P", "8f", 0.0098, 0.2813, 0.6], ["P", "8f", 0.2083, 0.237, 0.3583], ["O", "8f", 0.0148, 0.4185, 0.1271], ["O", "8f", 0.0194, 0.0964, 0.6783], ["O", "8f", 0.0789, 0.2591, 0.9961], ["O", "8f", 0.0841, 0.2113, 0.5836], ["O", "8f", 0.1239, 0.2851, 0.3582], ["O", "8f", 0.1949, 0.3019, 0.2587], ["O", "8f", 0.2242, 0.0726, 0.5606], ["O", "8f", 0.2592, 0.4578, 0.1094]], "relaxed_in": "r²SCAN+U (U = 1 eV on Cr)", "starting_structure": "a calculated one from the Materials Project"}, "values": {"filled_shells": {"Zn 3d": {"electrons_per_atom": 9.9, "centre_eV": -6.96, "lower_mark_eV": -8.3, "upper_mark_eV": -5.1}, "Cr 3d": {"electrons_per_atom": 4.4, "centre_eV": -1.98, "lower_mark_eV": -6.2, "upper_mark_eV": -0.6}, "P 3p": {"electrons_per_atom": 1.1, "centre_eV": -7.79, "lower_mark_eV": -9.0, "upper_mark_eV": -4.8}, "O 2p": {"electrons_per_atom": 5.1, "centre_eV": -5.64, "lower_mark_eV": -9.1, "upper_mark_eV": -3.2}}, "shares_within_0.3_eV_of_the_valence_band_top_percent": {"Cr 3d": 81, "O 2p": 12, "P 3p": 1, "the rest": 7}, "shares_within_0.3_eV_of_the_conduction_band_bottom_percent": {"Cr 3d": 75, "O 2p": 12, "P 3p": 2, "the rest": 12}, "shares_of_the_highest_filled_state_percent": {"Cr 3d": 79, "O 2p": 14, "the rest": 7}, "shares_of_the_lowest_empty_state_percent": {"Cr 3d": 47, "O 2p": 8, "P 3p": 1, "the rest": 44}}, "ground_state": {"method": "r²SCAN+U", "program": "our DFT code", "energy_above_hull_meV_per_atom": 96, "magnetic_order": "ferrimagnetic"}, "notes_on_the_results": {"notes": ["The remaining notes are on the crystal's structure and ground state.", "The electrons with a U may settle in several states, and this is the lowest that a search found in this cell."]}, "run_times": {"this_property": ["Our DFT code, r²SCAN+U single point with density of states (52 atoms, 5×5×5 k-mesh, 12×12×12 k-mesh for the density of states, spin-polarised): 21 min on 16 vCPUs (AMD EPYC)."]}}